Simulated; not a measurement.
{"formula": "Ga3SiCN3", "space_group": "Pm", "property": "electronic permittivity and Born charges", "method": {"name": "HSE06 perturbation theory, with the ions held, on the structure from r²SCAN", "program": "dft", "known_error": "In our tests of HSE06 on 19 crystals without moments, the electronic permittivity was typically 2% from the measured one, and at worst 35% too low."}, "notes": ["The indices and the reflectance, at normal incidence, hold well below the gap and above the vibrations, and the polarisability is by Clausius and Mossotti's relation. A single permittivity is a mean over directions, and the single index and the reflectance follow from the mean electronic permittivity. The principal indices are listed lowest first, and the birefringence is their spread.", "Tensors have x along a and y in the plane of a and b, and a Born tensor is that of the atom at its site's listed position, with a row for each direction of the field. An element's sites are numbered in the structure's order.", "The structure's stability wasn't tested in HSE06.", "The remaining notes are on the crystal's structure and ground state.", "The gap in r²SCAN is typically 20 to 30% too narrow, by our tests."], "caution": "Some of these results are doubtful; see the notes after them.", "structure": {"cell": {"a": 5.141, "b": 3.145, "c": 5.457, "beta": 90.33}, "sites": [["Ga", "1a", 0, 0, 0], ["Ga", "1a", 0.4956, 0, 0.6673], ["Ga", "1b", 0.4999, 0.5, 0.1746], ["Si", "1b", 0.9971, 0.5, 0.5007], ["C", "1a", 0.8829, 0, 0.6503], ["N", "1a", 0.3805, 0, 0.0061], ["N", "1b", 0.3446, 0.5, 0.5006], ["N", "1b", 0.8839, 0.5, 0.1908]], "relaxed_in": "r²SCAN", "starting_structure": "a calculated one from the Open Quantum Materials Database"}, "values": {"electronic_permittivity": 5.39, "refractive_index": 2.32, "principal_refractive_indices": [2.307, 2.313, 2.347], "birefringence": 0.04, "reflectance_below_the_gap": 0.158, "electronic_polarisability_Å3_per_formula_unit": 12.5, "electronic_permittivity_tensor": [[5.51, 0, 0], [0, 5.32, 0], [0, 0, 5.35]], "born_charges_e": [{"site": "Ga1", "mean": 2.63, "tensor": [[2.72, 0, -0.04], [0, 2.5, 0], [-0.04, 0, 2.66]]}, {"site": "Ga2", "mean": 2.61, "tensor": [[2.81, 0, -0.04], [0, 2.5, 0], [0.04, 0, 2.52]]}, {"site": "Ga3", "mean": 2.74, "tensor": [[2.82, 0, 0.07], [0, 2.68, 0], [-0.03, 0, 2.72]]}, {"site": "Si", "mean": 3.01, "tensor": [[3.03, 0, 0.02], [0, 3.06, 0], [0.03, 0, 2.94]]}, {"site": "C", "mean": -2.57, "tensor": [[-2.43, 0, 0.12], [0, -2.91, 0], [0.15, 0, -2.37]]}, {"site": "N1", "mean": -2.71, "tensor": [[-2.85, 0, -0.01], [0, -2.56, 0], [-0.04, 0, -2.71]]}, {"site": "N2", "mean": -2.86, "tensor": [[-3.41, 0, 0], [0, -2.65, 0], [0.03, 0, -2.51]]}, {"site": "N3", "mean": -2.85, "tensor": [[-2.68, 0, -0.12], [0, -2.62, 0], [-0.14, 0, -3.24]]}]}, "ground_state": {"method": "r²SCAN", "program": "dft", "energy_above_hull_meV_per_atom": 52, "magnetic_order": "none"}, "notes_on_the_results": {"notes": ["Those differ slightly, which adds to the error of any difference between the runs, and can by itself fail a check.", "The field's first k-mesh was too coarse, so HSE06's response is from a finer one."]}, "run_times": {"this_property": ["HSE06 single point (8 atoms, 32 k-points): 7 s on 16 vCPUs (AMD EPYC).", "HSE06 DFPT permittivity and Born charges with their ground state (8 atoms, 32 k-points): 2.4 min on 16 vCPUs (AMD EPYC).", "HSE06 DFPT permittivity and Born charges with their ground state (8 atoms, 108 k-points, further k-points of its own for the field's response): 49 s on 16 vCPUs (AMD EPYC).", "Together these used 53 vCPU-minutes."]}}